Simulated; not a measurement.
{"formula": "Zr4PtCu3", "space_group": "Pmm2", "property": "magnetic ground state among collinear orders", "method": {"name": "r²SCAN", "program": "dft", "known_error": "On metals with no moment on V to Ni or in an f shell in our tests, it told rightly whether a magnet has a net moment or is an antiferromagnet in 4 of 7, gave moments to 7 of 18 that have no magnetic order, and made weak magnets' moments several times too large. Its competing phases and elements may have used any of our builds. Put on one zero, their energies agreed within 0.13 meV per atom in nine of ten, but about one magnetic run in fifty ended in another state."}, "notes": ["The moments are spins alone, and a site's is that within a sphere whose radius is about 0.4 of its atom's shortest bond.", "A label such as Zr1 counts that element's sites, in the structure's order.", "The values with spin–orbit coupling rest on a further run, with no atom moved and the spins started along c. All the others leave it out."], "caution": "Some of these results are doubtful; see the notes after them.", "values": {"magnetic_order": "antiferromagnetic", "kind_of_order_is_decided_in_this_method": false, "net_moment_μB_per_formula_unit": 0.0, "site_moments_μB": {"Zr1": [0.22, -0.22], "Zr2": [0.24, -0.24], "Zr3": [0.13, -0.13], "Zr4": [0.03, -0.03], "Cu1": [0.04, -0.04], "Cu2": [0.06, -0.06], "Cu3": [0.07, -0.07]}, "with_spin_orbit": {"sizes_of_spin_moments_μB": {"Zr": {"from": 0.04, "to": 0.25}}}, "without_it_on_the_same_k_points": {"sizes_of_spin_moments_μB": {"Zr": {"from": 0.04, "to": 0.24}}}, "list_of_orders": [{"order": "the ground state's order (spins opposed in none of the Zr1–Zr2 pairs at 3.61 Å and all at 7.65 Å)", "energy_meV_per_magnetic_atom": -3.7}, {"order": "parallel spins", "energy_meV_per_magnetic_atom": 0}, {"order": "spins opposed in half of the Zr1–Zr2 pairs at 3.61 Å and half at 7.65 Å (0.2 μB on only half of the Zr)", "energy_meV_per_magnetic_atom": 5.8}, {"order": "no moments", "energy_meV_per_magnetic_atom": 13.8}]}, "structure": {"cell": {"a": 3.353, "b": 4.173, "c": 10.296}, "sites": [["Zr", "1a", 0, 0, 0], ["Zr", "1b", 0, 0.5, 0.2856], ["Zr", "1c", 0.5, 0, 0.4918], ["Zr", "1d", 0.5, 0.5, 0.7844], ["Pt", "1a", 0, 0, 0.7208], ["Cu", "1b", 0, 0.5, 0.5578], ["Cu", "1c", 0.5, 0, 0.2143], ["Cu", "1d", 0.5, 0.5, 0.0643]], "relaxed_in": "r²SCAN", "starting_structure": "a calculated one from the Alexandria database"}, "ground_state": {"method": "r²SCAN", "program": "dft", "energy_above_hull_meV_per_atom": 35}, "notes_on_the_results": {"notes": ["By their coarse meshes of k-points, the list's energies can be several meV off.", "The magnetic order is undecided, since the lowest states are too close to rank with confidence. One of them has a net moment of 1.4 μB per formula unit, and the values are for another. Spins are parallel out to 5.35 Å, and opposed in all of the Zr1–Zr3 pairs at 5.49 Å and in none of the Zr2–Zr3 pairs at 5.84 Å. The spins form (001) layers 2.1 to 5.2 Å apart, three up and three down. DFT often gives a metal weak moments that the real one lacks, so this one's may not be real.", "This is the lowest state found from 11 collinear starts. The list's distances and energies, per magnetic atom, are from rougher runs with fewer k-points, on the structure relaxed from parallel spins. With the full k-points, and relaxed only where that promised a gain, this state lies 3.2 meV per magnetic atom below parallel spins. Relaxing this order promised next to no gain, so its structure is the one to which the parallel start relaxed. The atoms that count as magnetic here are 3/4 of the Zr."]}}